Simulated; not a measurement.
{"formula": "La4GeSiSe2", "space_group": "Imma", "property": "relaxed structure and formation energy", "method": {"name": "r²SCAN+rVV10", "program": "dft"}, "notes": ["A learned potential took the relaxation's first steps, and DFT finished it. No distortion of lower symmetry was looked for, except any that an order of spins or orbitals brings, so the crystal may be unstable against one.", "The hull is built from a list of measured and predicted phases of these elements, in the same method. Most of those were relaxed by a learned potential and then loosely by DFT, which in a few left the potential's cell as it was.", "A label such as La1 counts that element's sites, in the structure's order.", "Our list of phases has no other structure of this formula, so none was compared."], "caution": "Some of these results are doubtful; see the notes after them.", "structure": {"cell": {"a": 8.75, "b": 8.76, "c": 12.385}, "sites": [["La", "8h", 0, 0.007, 0.2469], ["La", "8i", 0.2436, 0.25, 0.0037], ["Ge", "4a", 0, 0, 0], ["Si", "4c", 0.25, 0.25, 0.25], ["Se", "4b", 0, 0, 0.5], ["Se", "4d", 0.25, 0.25, 0.75]], "relaxed_in": "r²SCAN+rVV10", "before_relaxation": {"source": "a calculated one from the Alexandria database", "space_group": "Imma", "cell": {"a": 8.766, "b": 8.777, "c": 12.405}, "sites": [["La", "8h", 0, 0.0071, 0.2473], ["La", "8i", 0.2445, 0.25, 0.0036], ["Ge", "4a", 0, 0, 0], ["Si", "4c", 0.25, 0.25, 0.25], ["Se", "4b", 0, 0, 0.5], ["Se", "4d", 0.25, 0.25, 0.75]]}}, "values": {"formation_energy_eV_per_atom": -1.608, "energy_above_hull_meV_per_atom": 43, "cohesive_energy_eV_per_atom": 5.51, "band_gap_eV": 0.0, "states_at_fermi_level_per_eV_per_atom": 0.15, "unenhanced_sommerfeld_coefficient_mJ_per_K2_per_mol_of_atoms": 0.35, "density_g_per_cm3": 5.7, "volume_Å3_per_atom": 29.66, "magnetic_order": "none", "dimensions_of_bonding": 3, "is_polar": false, "nearest_neighbours_Å": {"La–Si": 3.05, "La–Ge": 3.06, "La–Se": 3.14}, "neighbours": {"La1": "2 Si at 3.05 Å, 1 Ge at 3.06 Å and 3 Se at 3.14 Å", "La2": "1 Si at 3.05 Å, 2 Ge at 3.06 Å and 3 Se at 3.14 Å", "Ge": "6 La at 3.06 Å [octahedron]", "Si": "6 La at 3.05 Å [octahedron]", "Se1": "6 La at 3.14 Å [SeLa₆ octahedron]", "Se2": "6 La at 3.14 Å [SeLa₆ octahedron]"}, "lowest_mixture_of_other_formulas": [{"formula": "La3GeSe2", "space_group": "Immm", "share_of_atoms": 0.75, "formation_energy_eV_per_atom": -1.928, "structure_is_from": "OQMD"}, {"formula": "LaSi", "space_group": "Cmcm", "share_of_atoms": 0.25, "formation_energy_eV_per_atom": -0.824, "structure_is_from": "the Materials Project"}], "energy_above_that_mixture_meV_per_atom": 43}, "notes_on_the_results": {"notes": ["The states at the Fermi level are averaged over about 0.1 eV. Its bands overlap so little that this average may be what gives it most of them, so they and the Sommerfeld coefficient are only rough.", "Through its 3 Se, each La shares edges with 3 La, and corners with 9 La (La–Se–La 88 to 180°). That count leaves out Ge and Si.", "The formation energy is relative to double hcp La, diamond Ge, diamond Si and trigonal Se.", "No lower state came from starting with parallel spins.", "It has no gap, as the valence and conduction bands overlap, by at least 0.09 eV.", "Its bands, in r²SCAN+rVV10, touch or overlap only slightly, and that functional can close a real gap."], "on_the_method": {"known_error": "On compounds with a large volume per atom in our tests, it missed measured formation enthalpies by 0.06 eV per atom and volumes by 1.7% on average. Its competing phases and elements may have used any of our builds. Put on one zero, their energies agreed within 0.13 meV per atom in nine of ten, but about one magnetic run in fifty ended in another state."}}, "run_times": {"relaxation_and_ground_state": ["The learned potential PET-MAD, first guess at the structure, which DFT may not use (16 atoms): 12 s on 4 vCPUs (AMD EPYC).", "r²SCAN+rVV10 single point, 2 runs (16 atoms): 16 s (72 k-points, light settings) and 22 s (3×3×3 k-mesh, spin-polarised) on 4 vCPUs.", "r²SCAN+rVV10 single point, 3 runs (16 atoms): from 10 s (72 k-points, spin-polarised, light settings) to 19 s (192 k-points) on 16 vCPUs (AMD EPYC), summing to 39 s.", "r²SCAN+rVV10 relaxation (16 atoms, 72 k-points, 4 steps): 14 s on 16 vCPUs (Intel Xeon).", "r²SCAN+rVV10 single point with band energies, 3 runs (16 atoms, 5×5×5 k-mesh): from 16 s (bands at 28 k-points) to 28 s (bands at 98 k-points) on 16 vCPUs (AMD EPYC), summing to 63 s.", "Together these used 34 vCPU-minutes."]}}